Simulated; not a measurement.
{"what": "Decomposition of CH2CCCCH2 in the gas", "formula": "C5H4", "about": "The first step by which one uncharged molecule falls into two, in the gas, which competes with atomic layer deposition. Routes of several steps, chains of radicals, reactions between molecules and those on surfaces weren't searched, and any of them can be far faster. The molecule is a precursor, a co-reactant or a possible by-product of a cycle that deposits a conductor, and may never have been made. Formulas show which atoms are joined, and no multiple bonds.", "method": {"program": "Our DFT code, in Gaussian basis sets, with all electrons and scalar relativity (X2C), but for the values that are marked as in plane waves.", "search": "The learned potential OrbMol-v2 searched each species' shapes, conformers and spins. It also ranked the breaking of every bond outside a ring, and the usual eliminations, in which an atom or group moves through a ring of up to six to another that then leaves. It sought the saddles of up to six with low products. DFT followed the loss of each ligand from a metal, and what the potential found likeliest of the rest. Retro-ene steps, those that break two bonds of a ring, and most within one alkyl group weren't searched.", "structures": "The lowest few forms of each low spin, and the saddles, were relaxed in PBE0-D3(BJ), which also gave the harmonic vibrations. That used x2c-TZVPPall on C and H, and the energies' basis on other atoms.", "energies": "Single points on those structures, each with a search for lower electronic states, in x2c-TZVPPall (quadruple zeta from K on) with added diffuse functions, and with no counterpoise correction. Open shells are unrestricted, and so is a singlet where that lowers it. Each species has the spin that is lowest in ωB97M-V, which is the main method, and a saddle has the molecule's. ωB97M(2) is a double hybrid, which can fail badly for a partly filled d shell.", "CCSD(T)": "On restricted Hartree–Fock orbitals, in x2c-TZVPPall, plus MP2's change on going to x2c-QZVPPall with added diffuse functions. Hf to Hg instead have cc-pwCVTZ-PP and cc-pwCVQZ-PP, with core potentials. The valence is correlated, with any shells just under it. It isn't extrapolated to a complete basis.", "ωB97M-V in PySCF": "A repeat in a second code, PySCF, on the same structures, in def2-TZVPPD, which has core potentials beyond Kr and otherwise no relativity.", "plane_waves": "Four functionals that are used on metals' surfaces are shown for comparison, and enter no rate. They are PAW single points on the same structures and spins, with 10 Å or more between periodic images, and cutoffs centred on 510 or 570 eV. RPBE has no dispersion, and optB88-vdW is close kin to rev-vdW-DF2, so their agreement shows little.", "thermal_terms": "An ideal gas of rigid rotors with unscaled harmonic vibrations, in one conformer. The entropy of modes under about 100 cm⁻¹ is damped by Grimme's formula. All the methods share these terms, and the spin–orbit shift.", "charges_and_bond_orders": "Intrinsic charges come from our DFT code's own form of intrinsic atomic orbitals, and bond orders are Wiberg–Mayer indices in similar orbitals.", "rates": "A channel with a saddle has transition-state theory's rate, with no tunnelling. One without is a rough ceiling, as no path was calculated: the equilibrium constant, times the rate at which its products would rejoin at every collision of hard spheres 5 Å across. That ceiling and kT/h cap every channel. A barrier to rejoining, a change of spin or the need to line up can make the real rate lower by powers of ten. Each is then slowed to 100 Pa of N2 by Lindemann and Hinshelwood's formula, with strong collisions and harmonic states. They're forward rates alone, and an error of 10 kJ/mol changes one 8-fold at 300 °C. The shared entropies' error can be tenfold too, and isn't in the spread."}, "check_against_measurements": "On 36 measured main-group bond enthalpies (nearly all to H, halogens or alkyls, and none of them to Ga or In), ωB97M-V is off by a mean of 10 kJ/mol (3.1%), and passes the marks that were set beforehand. Against 5 measured rates of silanes' and aluminium alkyls' eliminations at high pressure, the rates were off by a mean factor of 18.1 in ωB97M-V, 19.8 in PBE0-D3(BJ) and 86.0 in r²SCAN-D4. As free-energy barriers, in ωB97M-V, 8 differences between them of over 0.2 eV (0.68 on average) were 29% off, and 100% had the right sign. So ωB97M-V missed our pass mark (tenfold, with differences under 50% off and 85% right in sign). No transition metal's rate was checked, nor the slowing at low pressure.", "searched": {"starts_of_the_molecule": 32, "channels_ranked_by_the_learned_potential": 3, "saddles_sought": 0, "saddles_that_it_found": 0}, "doubts": ["A molecule with a ring or a multiple bond often falls apart fastest by a shift of hydrogen, a retro-ene step or its ring's opening, which the total lacks."], "channels": [{"reaction": "CH2CCCCH2 → CH2CCCCH + H", "how": "a covalent bond breaks", "products_less_the_molecule": {"enthalpy_at_298_K_kJ_per_mol": {"ωB97M-V": 338.9, "PBE0-D3(BJ)": 335.0, "r²SCAN-D4": 332.1, "ωB97M(2)": 333.1, "CCSD(T)": 337.7, "ωB97M-V in PySCF": 339.0}, "agreement": "They agree on its sign, and span 7 kJ/mol, or 2% of ωB97M-V's.", "the_same_in_plane_waves": {"rev-vdW-DF2": 350.3, "r²SCAN+rVV10": 331.8, "optB88-vdW": 345.8, "RPBE": 330.5}, "PBE0-D3(BJ)_entropy_at_298_K_and_1_bar_J_per_mol_K": 125}, "ceiling_on_the_forward_rate_at_300_°C": {"log10_per_s_in_100_Pa_of_N2": {"ωB97M-V": -13.7, "PBE0-D3(BJ)": -13.3, "r²SCAN-D4": -13.0, "ωB97M(2)": -13.1, "CCSD(T)": -13.6}, "in_ωB97M-V": {"at_high_pressure": {"log10_per_s": -13.7, "Arrhenius_energy_kJ_per_mol": 342, "log10_of_the_prefactor_per_s": 17.5}, "log10_of_the_share_of_10_Pa_of_this_reactant_that_this_step_alone_would_split_at_equilibrium": -10.1}}}], "these_channels_together": {"conditions": "10 Pa of the vapour in 100 Pa of N2. In ωB97M-V at 300 °C the fastest is CH2CCCCH2 → CH2CCCCH + H, which has only a ceiling. It's for single molecules, with no oligomer counted.", "fastest_of_them_at_300_°C": "the same in every method", "log10_of_the_ceiling_on_the_forward_rate_per_s": {"100 °C": {"ωB97M-V": -30.3, "PBE0-D3(BJ)": -29.7, "r²SCAN-D4": -29.3, "ωB97M(2)": -29.5, "CCSD(T)": -30.1}, "200 °C": {"ωB97M-V": -20.2, "PBE0-D3(BJ)": -19.8, "r²SCAN-D4": -19.5, "ωB97M(2)": -19.6, "CCSD(T)": -20.1}, "300 °C": {"ωB97M-V": -13.7, "PBE0-D3(BJ)": -13.3, "r²SCAN-D4": -13.0, "ωB97M(2)": -13.1, "CCSD(T)": -13.6}, "400 °C": {"ωB97M-V": -9.0, "PBE0-D3(BJ)": -8.7, "r²SCAN-D4": -8.5, "ωB97M(2)": -8.6, "CCSD(T)": -9.0}}, "spread_across_methods_in_powers_of_ten": {"100 °C": 0.9, "200 °C": 0.7, "300 °C": 0.6, "400 °C": 0.5}, "°C_at_which_the_ceiling_on_the_forward_rate_reaches_0.01_per_s": {"ωB97M-V": 650, "PBE0-D3(BJ)": 640, "r²SCAN-D4": 630, "ωB97M(2)": 635, "CCSD(T)": 645}, "°C_at_which_CH2CCCCH2 → CH2CCCCH + H_alone_would_split_1%_of_10_Pa_of_its_reactant_at_equilibrium": {"ωB97M-V": "over 800", "PBE0-D3(BJ)": "over 800", "r²SCAN-D4": "over 800", "ωB97M(2)": "over 800", "CCSD(T)": "over 800"}}, "species": [{"species": "CH2CCCCH2", "spin_in_ωB97M-V": "singlet", "in_PBE0-D3(BJ)": {"bond_lengths_Å": {"C–H": [1.08], "C–C": [1.27, 1.31]}, "dipole_moment_D": 0.0, "highest_filled_level_eV": -6.99, "orbital_gap_eV": 5.58, "zero_point_energy_kJ_per_mol": 170.2, "entropy_at_298_K_J_per_mol_K": 290, "atoms_Å": "C 0.000 0.000 0.000; H 0.965 -0.279 0.410; H -0.226 -0.313 -1.014; C -0.859 0.688 0.702; C -1.697 1.358 1.386; C -2.535 2.028 2.070; C -3.395 2.716 2.772; H -3.398 3.800 2.749; H -4.131 2.222 3.397"}}, {"species": "CH2CCCCH", "spin_in_ωB97M-V": "doublet", "in_PBE0-D3(BJ)": {"bond_lengths_Å": {"C–H": [1.06, 1.08], "C–C": [1.21, 1.24, 1.34]}, "atoms_Å": "C 0.000 0.000 0.000; H 0.584 -0.808 -0.370; C -0.667 0.922 0.423; C -1.404 1.941 0.890; C -2.083 2.881 1.320; C -2.822 3.903 1.787; H -2.801 4.169 2.837; H -3.452 4.481 1.124"}}, {"species": "H", "spin_in_ωB97M-V": "doublet"}], "relaxed_again_in_plane_waves": {"method": "From the same search, relaxed in rev-vdW-DF2 with the spin held, and with vibrations by finite differences. Its entropy is harmonic, at 1 bar, with softer modes raised to 50 cm⁻¹.", "species": [{"species": "CH2CCCCH2", "in_rev-vdW-DF2": {"spin": "singlet", "entropy_at_298_K_J_per_mol_K": 294, "wavenumbers_cm⁻¹_(imaginary_as_negative)": "143 143 316 316 506 506 676 736 802 802 969 969 1288 1385 1463 1900 2158 3029 3030 3101 3101"}}]}, "run_times": ["search over shapes, conformers and spins, with the learned potential OrbMol-v2, 2 runs (8 to 9 atoms): 19 to 28 s each on 4 vCPUs (AMD EPYC, Intel Xeon).", "rev-vdW-DF2 relaxations and vibrations in plane waves, in our DFT code (9 atoms): 584 s on 8 vCPUs (AMD EPYC).", "single points in four functionals in plane waves, in our DFT code, 4 runs (1 to 9 atoms): 71 to 282 s each on 8 vCPUs (AMD EPYC).", "PBE0-D3(BJ) relaxations and vibrations, in our DFT code, 3 runs (1 to 9 atoms): 3 to 126 s each on 4 vCPUs (AMD EPYC).", "single points in four functionals, with PBE0's charges and bond orders, in our DFT code, 3 runs (1 to 9 atoms): 4 to 42 s each on 4 vCPUs (AMD EPYC).", "survey of the ways to fall apart, with the learned potential OrbMol-v2 (9 atoms): 22 s on 4 vCPUs (AMD EPYC).", "CCSD(T) in a triple-zeta basis, and MP2 in a quadruple-zeta one, in our DFT code, 2 runs (8 to 9 atoms): 15 to 60 s each on 8 vCPUs (AMD EPYC).", "CCSD(T) in a triple-zeta basis, and MP2 in a quadruple-zeta one, in our DFT code (1 atoms): 2 s on 4 vCPUs (AMD EPYC)."]}